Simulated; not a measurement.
{"formula": "SiC", "crystal": "3C-SiC", "space_group": "F-43m", "property": "how much a point defect lowers the lattice thermal conductivity", "of": {"defect": "Ta between the atoms", "charge": 3, "unpaired_electrons": 0, "masses_amu": {"Ta": 180.9}, "1e20_per_cm3_as_percent_of_the_atoms": 0.1}, "series": ["Defects between the atoms in 3C-SiC, at a charge of +3, as scatterers of heat", "Ta between the atoms in 3C-SiC, at each charge, as a scatterer of heat", "Ta between the atoms in different crystals, at a charge of +3, as a scatterer of heat"], "method": {"programs": "VASP 6.6.1 for the forces, phono3py 4.13 for three-phonon scattering and the Boltzmann equation, FourPhonon 1.3 for four-phonon scattering, and our own scripts for the sum over the three lowest branches, isotope scattering (by Tamura's formula), relaxations, force constants and T-matrix", "steps": ["The defect's spin and starting structure were taken from a separate search of ours in VASP, among several structures. ", "It was relaxed in r²SCAN in supercells of 64 and 216 sites, and from r²SCAN's structure in HSE06 and in PBEsol in 64, each at that method's own lattice constants, in a uniform background charge. Since one k-point can distort a defect in the small supercell, r²SCAN relaxed it there with 4 symmetric ones, and the force that one alone then leaves was taken out of the other two methods' relaxations. Its distances and stretching constants are given for the large supercell in r²SCAN, and for the small one in the other two.", "In each of those, force constants were calculated for the guest and its first neighbours, and for any far-moved or spin-bearing atoms and their neighbours, by moves of ±0.02 Å, with symmetry used for equivalent atoms. In r²SCAN's small supercell that was done for the nearest 15 atoms, out to about the second neighbours, and every method takes the outer ones' part from there. HSE06 and PBEsol take the change from the small supercell to the large one from r²SCAN. Further out, to about 8 Å, the change in the force constants comes from the defect's strain and the pure crystal's third-order constants.", "Each phonon's rate of scattering is the T-matrix's, which holds to all orders for one defect in an endless crystal (after Mingo and others, 2010). It's averaged over the defect's orientations, multiplied by the concentration, and added to the phonon's other rates. A rate that is given for a frequency is a weighted mean over the phonons within about 12% of it, each scaled to it as the fourth power (or within about 20% and as the square, for the pure crystal's). So near a sharp resonance it can be far from the rate at that very frequency. Mass and bonds interfere, so their separate parts don't add up to the whole. A resonance here is a frequency at which one scattering channel's phase shift rises through an odd multiple of π/2, where that channel scatters as strongly as it can. It may be sharp or very broad, and is counted only if the shift goes on by at least 0.1π before it falls back. The shifts are found with the crystal's spectrum smoothed over about 0.2% of its highest frequency, so a resonance that needs a sharper feature of that spectrum, such as a flat band's edge, isn't counted. In 200 tests on coarser grids of frequencies and wavevectors, 96% gave the same result within 3%. In the others the lowest resonance moved by up to 60%, or was found on only one grid.", "The pure crystal was relaxed in each method, at 0 K and with no thermal expansion. HSE06's was relaxed in r²SCAN with the hybrid's change in the forces and stress added, as found in a supercell of 64 atoms.", "Its harmonic force constants come from moving each atom by ±0.02 Å, in r²SCAN in a supercell of 216 atoms. HSE06's and PBEsol's are those, plus the method's own difference from r²SCAN in 64 atoms. Each supercell has one k-point, away from Γ, and a cutoff of 420 eV. The dipoles' long-range part has VASP's Born charges in PBEsol, and the electronic permittivity in r²SCAN from our DFT code. It's multiplied by 1.02 in HSE06 and 0.92 in PBEsol, as fitted to their distant force constants.", "Its third- and fourth-order constants were fitted to the forces in small, randomly shaken supercells, in r²SCAN and in PBEsol. HSE06 has no fit of its own. It takes r²SCAN's, with the third order multiplied by 1.02, the ratio of the two methods' cubic forces in one shaken supercell.", "The conductivity is the lattice's alone, with three-phonon, four-phonon and natural isotope scattering, and is a mean over directions unless one is named. Relaxation times were summed over a mesh of 29,791 wavevectors, except in the three lowest branches, which our own script summed over 6,000 distinct ones that crowd towards Γ. There the three- and four-phonon rates are interpolated, with the three-phonon ones near Γ calculated on meshes two and four times as fine. For longer waves than were calculated, both are taken to fall as the square of the frequency. What the full solution of the Boltzmann equation adds to the relaxation times' result was taken from a mesh of 9,261 wavevectors, and the tunnelling between branches was added."], "known_error": "This method missed our pass mark against measurements at 300 K. For 11 impurities that give few free carriers, r²SCAN's added thermal resistivity is typically off by a factor of 1.6, either way, where the mark was 1.5. The worst three are off by 2.5 to 3, and the conductivity itself typically by 22%. Of 21 pairs of their samples that differ clearly, 15 are in the right order. A twelfth impurity gave no result. No interstitial is in that check. It's much worse for dopants that give free carriers. For five in Si, 3C-SiC and GaN, the measured added resistivity is typically four times r²SCAN's, and can be far more, probably because the carriers' own scattering is left out. So these values aren't those of a crystal with that many free carriers. The change in the force constants is cut off beyond the nearest atoms, in every method alike. Against r²SCAN's own forces for a frozen sound wave, on ten dopants, that put the bonds' part of the scattering off by about 10% in the middle of the acoustic band, and by a typical factor of 1.5 (2.7 at worst) at the lowest frequencies tested, either way. Against published calculations of 12 defects, r²SCAN's added resistivity is within 40% for nine. For three shallow dopants it's about two to four times smaller than theirs, which we haven't explained."}, "structure": {"host": {"sites_in_r²SCAN": [["Si", "4a", 0.0, 0.0, 0.0], ["C", "4c", 0.25, 0.25, 0.25]], "starting_structure": "a measured one from the Crystallography Open Database"}, "the_guest's_place_in_r²SCAN_as_fractions_of_the_cell": [0.105, 0.25, 0.75], "nearby_atoms_in_r²SCAN_in_Å_from_the_guest_with_x_along_a_and_y_in_the_plane_of_a_and_b": [["Ta", 0.0, 0.0, 0.0], ["C", -1.88, 0.0, 0.0], ["Si", -0.27, -1.58, 1.58], ["Si", -0.27, 1.58, -1.58], ["C", 0.66, -0.03, 2.2], ["C", 0.66, 2.2, -0.03], ["C", 0.66, -2.2, 0.03], ["C", 0.66, 0.03, -2.2], ["Si", 1.89, 1.14, 1.14], ["Si", 1.89, -1.14, -1.14], ["C", 2.85, 0.0, 0.0], ["Si", -2.75, -1.14, -1.14], ["Si", -2.75, 1.14, 1.14]]}, "notes": {"on all the methods": ["These values are for this defect alone, spread at random, with no clusters or precipitates. The higher concentrations may be far more than the crystal can dissolve.", "A charged defect comes with free carriers or with other defects that balance its charge, and their own scattering is left out, as is any heat that carriers conduct. For a shallow dopant, the free carriers can scatter more than the dopant does.", "The charge's pull on the ions is included only within the supercell. In 16 tests in r²SCAN, carrying it on to 11 Å by Coulomb's law typically raised the added resistivity by about 10% (from −4 to +21%), so it's probably a little low here, unless other charges screen that pull. The rates at the lowest frequencies typically rose by half, and at most nearly threefold, while some others fell. In 56 more tests it moved the lowest resonance by over 10% in about a tenth, and at most by a factor of two.", "Spin–orbit coupling is left out.", "In r²SCAN, the added resistivity at 1e20 per cm³ changes by 10% without the finest mesh of wavevectors, by relaxation times, and by 0.44% if the second neighbours' own force constants come from the strain alone.", "In the small supercell, one k-point leaves a force of up to 0.28 eV/Å in r²SCAN on the structure that was relaxed with several. So the defect feels its periodic images strongly there, and the other methods' differences from r²SCAN are less sure.", "The pure crystal's own force constants and scattering rates were calculated once beforehand, in 93 core-hours, which the runs below leave out.", "VASP prints its BRMIX warning once in a charged cell's first, rough run, since that starts from neutral atoms' density. That one is harmless."], "on r²SCAN": ["Left free, it lost some of the symmetry of r²SCAN's structure in the small supercell, but gained under 1 meV by that. The single k-point lacks that symmetry too and is the likely cause, so it was relaxed again with the symmetry held, and that is the structure used."], "on HSE06": ["One distortion of the atoms around the defect is nearly unstable, with 4.8% of its stiffness in the pure crystal. Small errors in the force constants then matter much, so these values are rough."], "on PBEsol": ["One distortion of the atoms around the defect is nearly unstable, with 4.1% of its stiffness in the pure crystal. Small errors in the force constants then matter much, so these values are rough."]}, "run_times": ["r²SCAN relaxation in VASP, 3 runs (65 to 217 atoms): 377 to 1,114 s each on 32 vCPUs (AMD EPYC, Intel Xeon).", "r²SCAN relaxation in VASP (65 atoms): 43 s on 16 vCPUs (AMD EPYC).", "r²SCAN force constants in VASP (65 atoms): 1,444 s on 16 vCPUs (Intel Xeon).", "the change in the force constants, and the supercell's stability, 4 runs: 1 to 2 s each on 4 vCPUs (AMD EPYC).", "r²SCAN force constants in VASP, 6 runs (217 atoms): 762 to 1,551 s each on 32 vCPUs (AMD EPYC, Intel Xeon).", "the T-matrix, and the Boltzmann equation in phono3py, 3 runs: 263 to 471 s each on 16 vCPUs (AMD EPYC, Intel Xeon).", "the scattering's phase shifts, for any resonances, 3 runs: 47 to 69 s each on 16 vCPUs (AMD EPYC).", "HSE06 relaxation in VASP (65 atoms): 216 s on 16 vCPUs (AMD EPYC).", "HSE06 force constants in VASP (65 atoms): 2,118 s on 16 vCPUs (AMD EPYC).", "PBEsol relaxation in VASP (65 atoms): 129 s on 16 vCPUs (AMD EPYC).", "PBEsol force constants in VASP (65 atoms): 468 s on 16 vCPUs (AMD EPYC)."]}